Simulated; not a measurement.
{"formula": "CaLa2NiPt8", "space_group": "R-3m", "property": "magnetic ground state among collinear orders", "method": {"name": "r²SCAN", "program": "dft", "known_error": "On metals of V to Ni other than oxides and halides in our tests, it told rightly whether a magnet has a net moment or is an antiferromagnet in 82 of 96, made strong magnets' net moments 14% too large on average, and gave moments to 13 of 22 that have no magnetic order. Its competing phases and elements may have used any of our builds. Put on one zero, their energies agreed within 0.13 meV per atom in nine of ten, but about one magnetic run in fifty ended in another state."}, "notes": ["The moments are spins alone, and a site's is that within a sphere whose radius is about 0.4 of its atom's shortest bond.", "A label such as Pt1 counts that element's sites, in the structure's order.", "The values with spin–orbit coupling rest on a further run, with no atom moved and the spins started along c. All the others leave it out.", "Moments that are too large can reverse the polarisation's sign, as they do in iron.", "In our tests r²SCAN made most magnetic metals' net moments too large, a few by over half. A weak moment can be several times too large, and even a large one may not be real."], "caution": "Some of these results are doubtful; see the notes after them.", "values": {"magnetic_order": "ferromagnetic", "kind_of_order_is_decided_in_this_method": false, "net_moment_μB_per_formula_unit": 0.96, "magnetisation_T": 0.05, "site_moments_μB": {"Ni": 0.57, "Pt1": 0.06, "Pt2": 0.06}, "spin_polarisation_at_fermi_level_percent": -14, "with_spin_orbit": {"sizes_of_spin_moments_μB": {"Ni": 0.53}, "net_spin_moment_μB_per_formula_unit": 0.9}, "without_it_on_the_same_k_points": {"sizes_of_spin_moments_μB": {"Ni": 0.6}, "net_spin_moment_μB_per_formula_unit": 1.12}, "list_of_orders": [{"order": "spins opposed in none of the Ni–Ni pairs at 5.44 Å and all at 9.29 Å", "energy_meV_per_magnetic_atom": -0.9}, {"order": "parallel spins", "energy_meV_per_magnetic_atom": 0}, {"order": "spins opposed in 1/3 of the Ni–Ni pairs at 5.44 Å and 5/6 at 9.29 Å", "energy_meV_per_magnetic_atom": 11.6}, {"order": "spins opposed in 2/3 of the Ni–Ni pairs at 5.44 Å and 2/3 at 9.29 Å (0.4 μB on Ni)", "energy_meV_per_magnetic_atom": 25}]}, "structure": {"cell": {"a": 5.443, "c": 26.235}, "sites": [["Ca", "3a", 0, 0, 0], ["La", "6c", 0, 0, 0.139], ["Ni", "3b", 0, 0, 0.5], ["Pt", "6c", 0, 0, 0.3322], ["Pt", "18h", 0.1664, 0.8336, 0.2471]], "relaxed_in": "r²SCAN", "starting_structure": "a calculated one from the Open Quantum Materials Database"}, "ground_state": {"method": "r²SCAN", "program": "dft", "energy_above_hull_meV_per_atom": 94}, "notes_on_the_results": {"notes": ["By their coarse meshes of k-points, the list's energies can be several meV off.", "The polarisation is averaged over about 0.1 eV, and is negative since it favours the minority spin.", "The magnetic order is undecided, since the lowest states are too close to rank with confidence. One of them has opposed spins and no net moment, and the values are for another.", "This is the lowest state found from six collinear starts. The list's distances and energies, per Ni, are from rougher runs with fewer k-points, on the structure relaxed from parallel spins. With the full k-points, and relaxed only where that promised a gain, the best other state lies 2.3 meV per Ni higher. The list leaves out further states, from +27 up."]}}